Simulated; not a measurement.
{"formula": "PbB4O7", "space_group": "Pmn2_1", "property": "point defect", "of": {"defect": "F on O's site", "site": ["O", "2a", 0, 0.7641, 0.3852]}, "method": {"name": "r²SCAN supercell at one k-point, searched from several starting structures in PBEsol, corrected for its size, and set against HSE06's band edges", "program": "VASP 6.6.1, with our DFT code for the band edges and the permittivity, and pydefect 0.10.1 for the correction"}, "notes": ["A charge more negative than −1 would be unusual for this defect, and isn't counted. Its last electrons may be trapped on the host's atoms beside it. Whether a charge more negative than −1 is stable isn't known, since that turns on an energy that this method can't give.", "Only the nearest neighbours are listed, so longer bonds may be left out. In such a compound of Pb, HSE06's gap may be too wide as well as too narrow, and the levels' depths err with it. The edges' error also passes into the formation energies of charged states, and of those with a shallow or localised carrier.", "The remaining notes are on the crystal's structure and ground state.", "The gap in r²SCAN is typically 20 to 30% too narrow, by our tests.", "With spin–orbit coupling a gap in r²SCAN is usually too narrow, so it needn't be nearer the real one than the gap without."], "caution": "Some of these results are doubtful; see the notes after them.", "values": {"host_band_gap_eV": 5.63, "stable_charges": [1, -1], "further_charges_may_be_stable": true, "transition_levels": [{"charges": "+1/-1", "above_valence_band_eV": 4.86, "below_conduction_band_eV": 0.76}], "formation_energy_with_fermi_level_at_valence_band_top_eV": {"+1": -2.07, "-1": 7.66}, "formation_energy_with_fermi_level_in_mid_gap_eV": 0.74, "growth_for_these_energies": {"favours_the_defect": "most", "chemical_potentials_from_elements_at_0_K_eV": {"F": -4.15, "O": -3.65}, "in_equilibrium_with": ["elemental Pb", "solid B₂O₃ from the Materials Project", "solid PbB₅O₈F"]}}, "structure": {"cell": {"a": 10.858, "b": 4.46, "c": 4.249}, "sites": [["Pb", "2a", 0, 0.1962, 0], ["B", "4b", 0.1221, 0.6741, 0.4926], ["B", "4b", 0.2485, 0.8233, 0.9653], ["O", "2a", 0, 0.7641, 0.3852], ["O", "4b", 0.1367, 0.7304, 0.8245], ["O", "4b", 0.1446, 0.3609, 0.419], ["O", "4b", 0.2194, 0.872, 0.3197]], "relaxed_in": "r²SCAN", "starting_structure": "a measured one from the Crystallography Open Database"}, "ground_state": {"method": "r²SCAN", "program": "our DFT code", "energy_above_hull_meV_per_atom": 0, "magnetic_order": "none"}, "notes_on_the_results": {"notes": ["Charges from +1 to −3 were calculated, in a supercell of 120 atoms whose images lie 9.6 Å apart. There, at one mean-value k-point, away from Γ, VASP relaxed 21 defect structures with PBEsol, and then, with r²SCAN, the best at each charge that the defect held. A relaxation stops, often at its first step in the second functional, once it is predicted to gain under 4 meV more in the first or 8 meV in the second, and that gain is counted. One that runs out of steps may have up to 50 meV left. The size correction (after Kumagai and Oba) uses a static permittivity of 12 to 22 by axis. Of three sites it is on the one that is lowest at a charge of +1, by 0.17 and 0.73 eV in PBEsol. Its other charges were started only there, and on another site its levels may differ. Of the four sites that O has, only three were calculated.", "Aligned by the mean electrostatic potential, HSE06's valence-band top lies 0.65 eV below r²SCAN's, and its conduction-band bottom 0.17 eV above r²SCAN's, whose gap is 4.80 eV with the supercell's settings. These values leave out spin–orbit coupling, which narrows the ground state's gap by 0.58 eV. Unless it is said below, a deep level stays put while those edges move, so its depth changes by that edge's shift.", "The level (+1/−1) takes more than one electron at once (negative U), and there the charge 0 lies 0.33 eV higher with its electron self-trapped (and its self-interaction taken out).", "At a charge of +1, it has 2 B at 1.62 to 1.69 Å, where O had 2 B at 1.46 Å. At a charge of −1, it has 2 B at 1.55 to 2.17 Å and 1 Pb at 2.32 Å, where O had 2 B at 1.46 Å, and lies 0.5 Å off the site, and 2 B atoms have moved 0.8 to 1.0 Å off their sites. At a charge of −2, with one unpaired electron and 66% of the atoms' spin on one Pb and one B, it has 1 B at 1.51 Å and 1 Pb at 2.33 Å, where O had 2 B at 1.46 Å and 1 Pb at 2.53 Å (of which 1 B is now 2.34 Å away), and lies 0.5 Å off the site, and one B atom has moved 1.2 Å off its site.", "The following capture's numbers are only for information, and aren't settled, since one of its two states is never stable. At a charge of 0 the defect can capture a hole from the valence-band top, which frees 5.20 eV. The atoms then move, by 3.8 amu^½ Å in mass-weighted distance, and give 1.09 eV to phonons, so the emission peaks at 4.11 eV. Of that relaxation, 0.39 eV is the correction for the cell's size, mostly for the ions' polarisation beyond it. The motion and its forces are only those within the cell. By the forces that set off that motion, the phonons' mean energy is 74 meV, and so the Huang–Rhys factor is 15. That makes the band 0.67 eV wide at half its height in the cold, and 0.71 eV at 300 K. The two states' parabolas cross 3.9 eV up, which is the classical barrier to capture without light. Any error in HSE06's gap passes into these energies. This capture is at the level (+1/0), 5.20 eV above the valence-band top and 0.43 eV below the conduction-band bottom. That isn't among the levels above, since the state at a charge of 0 misses being stable by 0.33 eV where it comes nearest. In that state the electron traps itself. 63% of its orbital is on one Pb. The Pb's 4 bonds to O, of 2.51 to 2.71 Å, lengthen by between 0.13 and 0.20 Å. The Pb moves 0.23 Å relative to those neighbours.", "These numbers aren't settled, and are only for information. With the Fermi level at the valence-band top, the formation energy came out at 13.12 eV at a charge of −2 and 19.16 eV at −3. Counted from the valence-band top, the runs put the level (−1/−2) at 5.46 eV.", "With the Fermi level at the valence-band top, the formation energy is 3.13 eV at a charge of 0. By these runs that charge is never stable.", "F₂ and O₂ are taken as no richer than at 1000 K and 1 bar, and all else is at 0 K. With the Fermi level less than 2.07 eV above the valence-band top its energy is below zero, so it would form until it had pushed the Fermi level back."], "on_the_method": {"known_error": "Twenty donors' levels were 0.15 eV from measured ones on average, but the seven deeper than 0.1 eV were 0.4 off and the worst 1.4; formation energies were 0.5 eV off for Schottky and Frenkel pairs, nearly all in halides, and a like calculation of neutral oxygen vacancies was 0.8 eV off."}}, "run_times": {"this_property": ["Our DFT code, r²SCAN single point (24 atoms, 60 k-points): 11 s on 4 vCPUs (AMD EPYC).", "Our DFT code, HSE06 single point with band energies (24 atoms, 36 k-points, bands at 3 k-points): 42 s on 16 vCPUs (AMD EPYC).", "Our DFT code, r²SCAN single point with band energies (24 atoms, 147 k-points, bands at 4 k-points): 23 s on 4 vCPUs (Intel Xeon).", "Our DFT code, r²SCAN DFPT Γ-point phonons, permittivity and Born charges with their ground state (24 atoms, 60 k-points, further k-points of its own for the field's response): 50 s on 16 vCPUs (AMD EPYC).", "pydefect, finite-size charge corrections, 29 runs: 1 to 4 s each on 4 vCPUs (AMD EPYC), summing to 64 s.", "Its runs, timed or not, include those on the perfect crystal, and any on an element, but not those behind its hull of competing phases."]}}